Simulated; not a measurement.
{"fragment": "Ni(cyclo[C(CHCH3)CHCHCHCH])", "formula": "NiC7H8", "covered_by": "Si*, 16 in the cell, or 15.3 a nm²", "face": "δ-Ni₂Si(100)", "about": "Part of a network of reactions for the thermal atomic layer deposition of Ni2Si on itself. The slab was cut from the crystal at rev-vdW-DF2's lattice (a = 5.016, b = 3.715, c = 7.040 Å), and is 6.9 Å thick, with its lowest 44% of atoms held and Ni outermost. In rev-vdW-DF2 it had the lowest surface energy, by only 1 to 3%, of 57 endings of 9 low-index faces that aren't polar, each in its smallest cell, at chemical potentials midway between those of the film's equilibria with its two neighbouring solids. In rev-vdW-DF2's tests of this slab with Cl, CO and an adatom, a finer k-mesh than the energies' moved an energy of adsorption by up to 0.007 eV (0.5%), a wider cell (where the site was the same) by 0.009 eV (0.7%), and more held layers by 0.07 eV (5.0%), where the percentages are of those energies' mean size. The film is taken to be this form of the crystal, though it may grow in another, or be amorphous.", "method": "Plane-wave PAW DFT in our DFT code. rev-vdW-DF2 made the structures and vibrations, from starts that learned potentials proposed, and r²SCAN+rVV10, optB88-vdW and RPBE are single points on those structures. optB88-vdW is close kin to rev-vdW-DF2, so their agreement shows little. RPBE has no dispersion, so it binds large fragments too weakly, to the slab and to each other. A star marks what is adsorbed. Energies are electronic, with no zero-point energy unless they say so. PET-MAD ran with D3 dispersion. The slab is Ni48Si24, with its lowest 32 atoms held, in a cell of 1.05 nm² by 27.5 Å, with a dipole correction. Its k-mesh is 2×2 shifted for structures and 3×3 for energies, which are extrapolated from a Gaussian smearing of 0.2 eV. Each energy had a search for lower electronic states. rev-vdW-DF2's also tested for a magnet, and the other methods have spin only where it found one. In a bond or a structure the slab's atoms are marked (s) and the layer's (l), and z is from the slab's highest atom under the layer alone. Atoms count as bonded within 1.22 times the sum of their covalent radii plus 0.1 Å, and hollows of different stacking aren't told apart. Wavenumbers are with the slab held still, so by the reduced mass the stretch of a bond to one of its atoms is too low, by up to about half where that atom is much the lighter. The layer is held still too, so the stretch of a heavy atom's bond to one of its light atoms can be several times too low. The layer serves as the surface. Its atoms stay near their places in the lowest arrangement found in which all touch the slab, and none of the slab's moves by over about 1.8 Å. Each energy is taken against that layer alone. Whatever the equation names is added to the whole layer. Whether such a layer would form, or last at a process's temperature, isn't tested here.", "the_layer_alone_in_rev-vdW-DF2": {"copies_by_their_bonds": {"Si to 3 Ni and 2 Si": 5, "Si to 1 Ni": 4, "Si to 2 Ni": 3, "Si to 2 Ni and 1 Si": 2, "Si to 3 Ni and 3 Si": 1, "Si to 3 Ni": 1}, "contacts_of_bonding_length_between_copies": {"Si–Si": 23}}, "known_errors": ["Against 9 binding energies of H, O and small molecules on Ru, Rh and Ir, derived from measurements, the mean absolute error was 0.33 eV (29% of the mean size) in rev-vdW-DF2, 0.49 (43%) in r²SCAN+rVV10, 0.33 (29%) in optB88-vdW and 0.29 (25%) in RPBE. In rev-vdW-DF2, all of them were too strong. RPBE's error is mostly that of NH₃ and two alkanes, which it binds too weakly or not at all. In rev-vdW-DF2, 7 differences between them of over 0.2 eV (0.61 on average) were 25% off, and 100% had the right sign. So rev-vdW-DF2 missed our pass mark (0.2 eV and 25%, with differences under 50% off and 85% right in sign). Trends between faces are barely tested. No measured case had a halogen, a precursor or a large ligand, or was on Mo or a compound.", "In all 26 whole reactions that were checked against tabulated enthalpies (of metal halides, carbonyls and RuO₄), all four methods put the way from the gaseous precursor to the film too far uphill, by a mean 1.6 to 1.9 eV a molecule (47% to 57% of the mean size). Their spread doesn't show this error, and how it's shared among the steps is unknown.", "That check is of clean faces. Among spectators only two values were checked, water's binding among O on Ru and CO's barrier to burning among O on Rh (with 0.44 of a layer, against the measured 0.5), and the mean absolute error was 0.18 eV (20% of the mean size) in rev-vdW-DF2, 0.33 (37%) in r²SCAN+rVV10, 0.18 (21%) in optB88-vdW and 0.27 (30%) in RPBE. These are too few for a pass.", "A lower arrangement may exist. A fragment that is no step's reactant has seldom had such a start.", "Of 161 random states and tops on covered faces, a search twice as long from another seed found one lower by over 0.1 eV for 29 (18%), by 1.12 eV at most, and only a higher one for 25. It found one for 1 of the 2 that had none.", "In 14 random cases with no spin in the narrower cells, VASP's r²SCAN+rVV10 gave the saddles' heights over their two ends within 0.008 eV of this program's on average (1.0% of their mean size), and 0.04 eV at worst."], "search": "The learned potential PET-MAD relaxed 112 starts, and then 96 changes to the lowest. Another learned potential relaxed the lowest again, with more starts. DFT relaxed 5 of the proposed structures.", "reaction": "Ni(solid) + 7 CH4(g) → Ni(cyclo[C(CHCH3)CHCHCHCH])* + 10 H2(g)", "its_energy_eV": {"covered": {"rev-vdW-DF2": 5.8, "r²SCAN+rVV10": 6.75, "optB88-vdW": 5.65, "RPBE": 7.81, "range": "2.16 eV, 33% of their mean size (1.10 eV without RPBE)", "signs": "agree"}, "clean": {"rev-vdW-DF2": 5.1, "r²SCAN+rVV10": 5.89, "optB88-vdW": 5.15, "RPBE": 7.35}}, "rise_from_the_clean_face_eV": {"rev-vdW-DF2": 0.7, "r²SCAN+rVV10": 0.86, "optB88-vdW": 0.5, "RPBE": 0.46, "range": "0.40 eV, 63% of their mean size (0.36 eV without RPBE)", "signs": "agree"}, "in_rev-vdW-DF2": {"bonded": "Ni to 3 Si; C to 1 Si", "bonded_on_the_clean_face": "Ni to 4 Ni and 3 Si; C to 1 Ni (×4)", "bonds_to_the_slab_Å": {"Ni1–Si(l)": [2.25, 2.25, 2.31], "C6–Si(l)": [1.97]}, "own_bonds_Å": {"C2–C6": 1.54, "Ni1–C8": 2.28, "C6–C8": 1.51, "Ni1–C9": 2.2, "C8–C9": 1.43, "Ni1–C11": 2.11, "C9–C11": 1.44, "Ni1–C13": 2.11, "C11–C13": 1.42, "Ni1–C15": 2.15, "C8–C15": 1.44, "C13–C15": 1.44}, "bader_charge_e": -0.94, "bader_charges_e": {"Ni1": -0.19, "C2": 0.03, "C6": -0.53, "C8": -0.06, "C9": -0.11, "C11": -0.11, "C13": -0.1, "C15": -0.13}, "work_function_eV": {"the_layer_alone": 4.84, "with_it": 4.21}, "structure_Å": "Ni1 0.00 0.00 2.79; C2 3.45 2.28 4.98; H3 2.89 3.19 4.73; H4 3.15 1.96 5.99; H5 4.52 2.53 4.99; C6 3.16 1.15 3.97; H7 3.82 0.29 4.20; C8 1.74 0.66 4.10; C9 0.57 1.43 4.36; H10 0.49 2.51 4.30; C11 -0.49 0.55 4.77; H12 -1.49 0.86 5.06; C13 0.00 -0.78 4.75; H14 -0.54 -1.69 5.00; C15 1.36 -0.72 4.29; H16 2.04 -1.57 4.20; Si(l) -2.01 0.56 1.79; Si(l) 0.38 0.66 0.67; Si(l) 0.40 -1.90 1.65; Si(l) 3.87 1.73 2.22"}, "notes": ["Ni(cyclo[C(CHCH3)CHCHCHCH])* is bound differently on the clean face (Ni to 4 Ni and 3 Si; C to 1 Ni (×4)), so the two faces' values are of unlike states."], "run_times": ["a search for a fragment's layers with the learned potential PET-MAD (97 atoms): 3,870 s on 16 vCPUs (AMD EPYC).", "anneals by molecular dynamics, and relaxations with a learned potential, and not DFT (88 atoms): 92 s on one shared H100.", "relaxations with a learned potential, and not DFT, 2 runs (88 to 104 atoms): 1 to 23 s each on one shared H100.", "rev-vdW-DF2 relaxation of a slab in our DFT code, 10 runs (88 to 104 atoms): 44 to 1,074 s each on 16 vCPUs (AMD EPYC, Intel Xeon).", "rev-vdW-DF2 single point on a slab in our DFT code, with a search for lower electronic states, 4 runs (88 to 104 atoms): 26 to 454 s each on 16 vCPUs (AMD EPYC).", "a search for a fragment's poses with the learned potential PET-MAD (104 atoms): 1,016 s on 16 vCPUs (Intel Xeon).", "r²SCAN+rVV10 single point on a slab in our DFT code, with a search for lower electronic states, 2 runs (88 to 104 atoms): 171 to 412 s each on 16 vCPUs (AMD EPYC, Intel Xeon).", "optB88-vdW single point on a slab in our DFT code, with a search for lower electronic states, 2 runs (88 to 104 atoms): 56 to 98 s each on 16 vCPUs (AMD EPYC, Intel Xeon).", "RPBE single point on a slab in our DFT code, with a search for lower electronic states, 2 runs (88 to 104 atoms): 87 to 167 s each on 16 vCPUs (Intel Xeon).", "rev-vdW-DF2 force constants of an adsorbate by finite differences in our DFT code, 3 runs (104 atoms): 636 to 689 s each on 16 vCPUs (AMD EPYC, Intel Xeon)."]}